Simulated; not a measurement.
{"formula": "Y3Sn4", "space_group": "Cmcm", "property": "vacancy", "of": {"defect": "Y vacancy", "site": ["Y", "4c", 0, 0.0629, 0.25], "charge": 0}, "method": {"name": "r²SCAN supercell, relaxed in a fixed cell", "program": "dft", "known_error": "In 25 pure metals the vacancy's energy was 0.3 eV from the measured one on average and up to 1.1 eV off; no alloy or metallic compound was checked, and of magnetic compounds only two oxides, whose O vacancies were 0.3 and 0.9 eV too high."}, "notes": ["It is in a supercell of 70 atoms that repeats every 11.4 Å.", "Its cell was run without spin, so no moment was looked for.", "In the compound the chemical potential of Y is at most its element's, and wherever it is lower, the vacancy costs less by as much.", "An element's sites are numbered in the order in which the structure lists them.", "The values leave out spin–orbit coupling."], "values": {"formation_energy_with_its_atom_put_in_its_element_eV": 3.25, "the_same_with_no_atom_moved_eV": 3.36, "element_as": "hcp Y (space group P6_3/mmc, ferromagnetic in r²SCAN, unlike the real metal; the moments lower that metal by about 40 meV per Y atom)", "change_of_net_moment_muB": null}, "structure": {"cell": {"a": 4.33, "b": 11.439, "c": 15.507}, "sites": [["Y", "4c", 0, 0.0629, 0.25], ["Y", "8f", 0, 0.3369, 0.0973], ["Sn", "4a", 0, 0, 0], ["Sn", "4c", 0, 0.7963, 0.25], ["Sn", "8f", 0, 0.3725, 0.6081]], "relaxed_in": "r²SCAN", "starting_structure": "a calculated one, made by putting other elements into a structure from the Materials Project or the Crystallography Open Database and relaxing it with the learned potential PET-OMat"}, "ground_state": {"method": "r²SCAN", "program": "dft", "energy_above_hull_meV_per_atom": 13, "magnetic_order": "none"}, "notes_on_the_results": {"notes": ["Of the sites that DFT relaxed, the cheapest is Y1. The energy with no atom moved is rough, since it adds the gain by relaxing as found on the relaxation's coarser k-points.", "Relaxing moves the nearest atoms: 7 Sn by between 0.13 Å inwards and 0.02 Å outwards.", "The final run's finer k-points lowered the vacancy's energy by 0.08 eV, which is included. A learned potential (PET-OMat) gave DFT its first guesses, and found no other low minimum by pushing the atoms around this vacancy. Also relaxed: Y2, 0.17 eV higher (its largest move is Sn's 0.13 Å). That comparison is only on the relaxation's coarser k-points."]}, "run_times": {"this_property": ["The learned potential PET-OMat, relaxations of a supercell with a vacancy (69 atoms, 2 defect positions): 48 s on 16 vCPUs (AMD EPYC).", "r²SCAN relaxation in a fixed cell, 3 runs (12 k-points): from 51 s (70 atoms, 5 steps) to 83 s (69 atoms, 5 steps) on 16 vCPUs, summing to 3.2 min.", "r²SCAN single point, 4 runs: from 24 s (14 atoms, 450 k-points) to 2.9 min (69 atoms, 90 k-points) on 16 vCPUs (AMD EPYC), summing to 4.5 min.", "r²SCAN single point (14 atoms, 60 k-points): 21 s on 4 vCPUs (AMD EPYC).", "Together these used 2.3 vCPU-hours.", "Its runs, timed or not, include those on the perfect crystal, but not any shared ones behind its element's energy."]}}